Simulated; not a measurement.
{"formula": "WSi2", "space_group": "P6_222", "property": "vacancy", "of": {"defect": "W vacancy", "charge": 0}, "method": {"name": "r²SCAN supercell, relaxed in a fixed cell", "program": "dft", "known_error": "In 25 pure metals the vacancy's energy was 0.3 eV from the measured one on average and up to 1.1 eV off, and five vacancies other than O's in compounds with a gap were 0.2 to 1.1 eV too low; no alloy or metallic compound was checked, and of magnetic compounds only two oxides, whose O vacancies were 0.3 and 0.9 eV too high."}, "notes": ["It is in a supercell of 72 atoms that repeats every 10.3 Å.", "In the compound the chemical potential of W is at most its element's, and wherever it is lower, the vacancy costs less by as much.", "This functional tends to spread holes that may really be localised, with a distortion and a deep level, and no starting structure was made to localise one.", "Only the neutral defect was calculated, though in a crystal with a gap a charged one may cost less.", "The values leave out spin–orbit coupling.", "The remaining notes are on the crystal's structure and ground state.", "A real form can lie above another if it is made at high pressure or temperature. DFT can also misrank two forms, as r²SCAN puts rutile above anatase, and hcp Co above bcc.", "In an intermetallic compound, boride, carbide or silicide of a transition metal, the gap in r²SCAN can be too wide as well as too narrow."], "caution": "Some of these results are doubtful; see the notes after them.", "structure": {"cell": {"a": 4.58, "c": 6.609}, "sites": [["W", "3c", 0.5, 0, 0], ["Si", "6i", 0.1636, 0.3272, 0]], "relaxed_in": "r²SCAN", "starting_structure": "a calculated one from the Materials Project"}, "values": {"formation_energy_with_its_atom_put_in_its_element_eV": 1.77, "the_same_with_no_atom_moved_eV": 2.53, "element_as": "bcc W (space group Im-3m)", "change_of_net_moment_muB": 0.0}, "ground_state": {"method": "r²SCAN", "program": "dft", "energy_above_hull_meV_per_atom": 72, "magnetic_order": "none"}, "notes_on_the_results": {"notes": ["Relaxing moves the nearest atoms: 10 Si by 0.02 to 0.13 Å inwards.", "The crystal's gap in r²SCAN is 0.12 eV, and the vacancy leaves 4.0 holes in the valence band or near it. Electrons or holes crowd the band of so small a cell, and an estimate of that, 0.26 eV, has been taken off the energy. Even so, the vacancy's energy can lie 0.5 eV from a lone one's.", "A learned potential (PET-OMat) gave DFT its first guess, and found no other low minimum by pushing the atoms around this vacancy.", "The remaining notes are on the crystal's structure and ground state.", "The crystal lies 72 meV per atom above another structure of this formula, a measured one (COD 1532195) in space group I4/mmm."]}, "run_times": {"this_property": ["The learned potential PET-OMat, relaxations of a supercell with a vacancy (71 atoms, 1 defect position): 26 s on 16 vCPUs (Intel Xeon).", "r²SCAN relaxation in a fixed cell, 2 runs (16 k-points): 35 s (72 atoms, 4 steps) and 51 s (71 atoms, 7 steps) on 16 vCPUs (AMD EPYC).", "r²SCAN single point, 4 runs (71 atoms): from 35 s (16 k-points) to 58 s (16 k-points, spin-polarised) on 16 vCPUs (AMD EPYC), summing to 3.0 min.", "r²SCAN single point, 2 runs (9 atoms): 10 s (128 k-points) and 14 s (360 k-points) on 4 vCPUs (AMD EPYC).", "Together these used 79 vCPU-minutes.", "Its runs, timed or not, include those on the perfect crystal, but not any shared ones behind its element's energy."]}}